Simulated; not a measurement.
{"formula": "TaNi3Zn2", "space_group": "P4/mmm", "property": "optical response and colour of a metal", "method": {"name": "r²SCAN", "program": "dft", "known_error": "In our tests on 21 metals, its reflectance near 633 nm missed the measured one by 4 percentage points in the median, but by 19 to 28 in copper, TiN and AuAl₂, and in an earlier test by 38 in VN."}, "notes": ["The spectrum is that of independent particles, without local fields or spin–orbit coupling. The free electrons' damping isn't calculated, but taken as 0.1 eV. The transitions between bands are smeared by 0.1 eV, and their lifetimes, which would smooth peaks and dips, are left out.", "A reflectance is a flat surface's at normal incidence, and the colour is that of its mirror reflection in daylight. They and ε are means over polarisations. The film is free-standing and has that mean ε, and the sunlight is AM1.5G. The sphere is far smaller than the wavelength, and a value for a range is a mean over photon energy.", "The lowest plasmon is taken as the first energy at which ε₁ rises through zero with an ε₂ under 2, or under 5 if that zero is sharp. The strongest peak of energy loss can lie far higher. Over 8 eV ε₁ often grazes zero, so the plasmon can be many eV wide, and another zero could have counted. Its energy hasn't been tested against measurement."], "structure": {"cell": {"a": 2.758, "c": 9.768}, "sites": [["Ta", "1a", 0, 0, 0], ["Ni", "1d", 0.5, 0.5, 0.5], ["Ni", "2h", 0.5, 0.5, 0.1873], ["Zn", "2g", 0, 0, 0.3439]], "relaxed_in": "r²SCAN", "starting_structure": "a calculated one from the Alexandria database"}, "values": {"unscreened_plasma_energy_of_free_electrons_eV": 5.28, "least_unscreened_plasma_energy_over_polarisations_eV": 5.02, "polarisation_of_plasmon_and_onset": "none, as they are those of the mean ε", "lowest_plasmon_eV": 14.55, "interband_onset_eV": null, "reflectance_percent": {"450 nm": 49, "550 nm": 55, "633 nm": 63, "650 nm": 63}, "permittivity_at_633_nm": {"ε1": -8.5, "ε2": 18}, "interband_ε2": {"0.5 eV": 71, "0.75 eV": 52, "1 eV": 34, "1.25 eV": 27, "1.5 eV": 24, "2 eV": 17, "3 eV": 11, "5 eV": 9.9}, "plasmonic_quality_−ε1/ε2_at_633_nm": 0.47, "colour_CIELAB": {"L*": 79, "a*": 5, "b*": 7, "C*": 9}, "sunlight_absorbed_by_an_opaque_piece_percent": 37, "daylight_through_a_10_nm_film_percent": 30, "width_of_hyperbolic_range_eV": 0.0, "absorption_of_a_small_sphere_in_water_um2_per_um3": {"400 to 700 nm": 19, "700 to 1350 nm": 4.9}, "mean_interband_ε2_from_800_to_2500_nm": 39}, "ground_state": {"method": "r²SCAN", "program": "dft", "energy_above_hull_meV_per_atom": 42, "magnetic_order": "none"}, "notes_on_the_results": {"notes": ["The free electrons' plasma energy is 5.28 eV (5.4 across c and 5.0 along c). The mean ε₁ first rises through zero at 3.23 eV, but with an ε₂ of 9.7 that is too damped to count as a plasmon. The lowest zero that is sharp, or has little loss, is the plasmon at 14.55 eV.", "Up to 8 eV, the mean ε₂ of the transitions between bands has a local peak of 13 at 4.0 eV. It is already over 1 at 0.3 eV, the lowest energy that is looked at, so no onset is given. A clear window, in which it stays under 1 just above the plasmon, is looked for only where the plasmon lies under 5 eV.", "At 633 nm, depending on the polarisation, it reflects 62% across c and 65% along c, a contrast of 3 points.", "The absorption of a small sphere of it in water has no strong, clear peak between 0.5 and 5 eV, but rises to 48 μm² per μm³ by 5 eV. The sphere's plasmon needs ε₁ near −3.5 and a small ε₂.", "From 4.43 eV to 5.17 eV, ε₁ is negative for one polarisation and positive for another, and that is the widest of several such stretches. But to count as hyperbolic it has to be larger in size than ε₂ in both, and no such range is 0.05 eV wide. Within that stretch it comes nearest at 4.97 eV, where ε is −2.4 + 11i across c and 2.0 + 8.8i along c."]}, "run_times": {"this_property": ["r²SCAN single point with independent-particle optics (6 atoms, 726 k-points, 363-point k-mesh for the optics, 92 bands, k·p interpolation between the k-points): 50 s on 4 vCPUs (AMD EPYC)."]}}